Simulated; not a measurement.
{"formula": "TaZnGa2", "space_group": "P4/mmm", "property": "plasma frequency and Fermi velocity", "method": {"name": "r²SCAN", "program": "The DFT code and BoltzTraP2 26.3.1", "known_error": "In our tests on 28 metals, its plasma frequencies missed the measured ones by 13% in the median and were mostly too high, most of all in the magnets Fe and FeSn, at 1.7 and 2.6 times the measured."}, "notes": ["BoltzTraP2 interpolated the bands from 729 irreducible k-points. The sums over the Fermi surface are at 300 K, without spin–orbit coupling. The plasma frequency is Drude's, unscreened. All electrons are taken to have one mean free path λ, which isn't calculated. Correlations that make electrons heavier are left out."], "structure": {"cell": {"a": 3.981, "c": 3.859}, "sites": [["Ta", "1a", 0, 0, 0], ["Zn", "1c", 0.5, 0.5, 0], ["Ga", "2e", 0, 0.5, 0.5]], "relaxed_in": "r²SCAN", "starting_structure": "a calculated one from the Alexandria database"}, "values": {"plasma_frequency_eV": 6.87, "rms_fermi_velocity_1e5_m_per_s": 7.93, "resistivity_times_mean_free_path_1e-16_ohm_m2": 8.98, "lowest_plasma_frequency_eV": 6.81, "highest_plasma_frequency_eV": 6.98, "resistivity_times_mean_free_path_along_best_axis_1e-16_ohm_m2": 8.91, "resistivity_times_mean_free_path_along_worst_axis_1e-16_ohm_m2": 9.01}, "ground_state": {"method": "r²SCAN", "program": "dft", "energy_above_hull_meV_per_atom": 116, "magnetic_order": "none"}, "notes_on_the_results": {"notes": ["The plasma frequency is 6.81 eV in the ab plane and 6.98 along c, with a root mean square of 6.87. On their own k-mesh, these sums have 0.44 states per eV and atom at the Fermi level.", "The resistivity times λ is 9.01 × 10⁻¹⁶ Ω m² in the ab plane and 8.91 along c, with a harmonic mean of 8.98."]}, "run_times": {"this_property": ["r²SCAN single point with band energies, 5 runs (4 atoms, 686 k-points): from 11 s (bands at 125 k-points) to 19 s (bands at 729 k-points) on 4 vCPUs (Intel Xeon), summing to 71 s.", "BoltzTraP2, band interpolation and Boltzmann transport, 3 runs (4 atoms, 4 bands): from 12 s (125 irreducible k-points) to 17 s (729 irreducible k-points) on 4 vCPUs (AMD EPYC), summing to 42 s.", "Together these used 7.5 vCPU-minutes."]}}